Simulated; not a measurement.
{"formula": "Rb4RuO5", "space_group": "C2", "property": "refractive index and optical absorption", "method": {"name": "r²SCAN by independent particles, moved to HSE06's gap, without excitons, local fields, phonons or spin–orbit coupling", "program": "dft", "known_error": "We have no test on magnets, and in our tests on 54 other crystals with direct gaps over 1.2 eV, it missed the refractive index measured below the gap by 3% on average."}, "notes": ["In a magnet one shift for all transitions is crude, and those within an ion's own shell, which colour many such crystals, are missing.", "The onsets share the error of HSE06's gap. In our one test on a magnet of a 4d or 5d metal HSE06's gap was about 2 eV wider than the measured one, and in 44 magnetic insulators of 3d metals it missed by 0.7 eV on average.", "The remaining notes are on the crystal's structure and ground state.", "r²SCAN can choose the wrong magnetic order, or give one to a crystal that really has none."], "caution": "Some of these results are doubtful; see the notes after them.", "structure": {"cell": {"a": 11.452, "b": 5.923, "c": 7.807, "beta": 129.66}, "sites": [["Rb", "4c", 0.1187, 0, 0.8322], ["Rb", "4c", 0.1961, 0.5454, 0.6013], ["Ru", "2a", 0, 0.4959, 0], ["O", "2a", 0, 0.1933, 0], ["O", "4c", 0.0711, 0.4989, 0.8285], ["O", "4c", 0.173, 0.6367, 0.228]], "relaxed_in": "r²SCAN", "starting_structure": "a calculated one from the Alexandria database"}, "values": {"refractive_index_at_long_wavelengths": 1.88, "electronic_permittivity": 3.52, "refractive_index_at_589_nm": 1.97, "refractive_index_at_589_nm_by_polarisation": {"at 5° from b": 1.88, "at 59° from a": 1.91, "at 20° from c": 2.11}, "birefringence_at_long_wavelengths": 0.162, "birefringence_at_589_nm": 0.233, "abbe_number": null, "onset_of_direct_absorption_at_1_per_μm_eV": 2.67, "onset_above_band_gap_eV": 0.05, "onset_of_direct_absorption_at_10_per_μm_eV": 3.52, "direct_absorption_at_589_nm_per_μm": 0, "efficiency_of_an_ideal_solar_cell_0.5_μm_thick_by_direct_absorption_percent": 6.5}, "ground_state": {"method": "r²SCAN", "program": "dft", "energy_above_hull_meV_per_atom": 20, "magnetic_order": "antiferromagnetic"}, "notes_on_the_results": {"notes": ["Every transition is moved up by 1.30 eV, which makes the least direct gap 2.66 eV, as in HSE06. The band gap in HSE06 is 2.62 eV, and without phonons nothing is absorbed between the two.", "The transition across r²SCAN's least direct gap is forbidden or nearly so: its Kane energy 2|p|²/m is under 0.01 eV. No transition at that point up to 3.0 eV higher has a mean Kane energy of 1 eV.", "Some polarisation reaches 1 per μm at 2.66 eV, but from 3.22 to 3.40 eV none does, and only at 3.45 eV do they all. The first polarisation lies at 11° from a and the last at 46° from b, 54° apart. In between, the strongest absorption falls back to 0.00 per μm, at 3.30 eV.", "Up to 10 eV, the mean ε₂, smoothed by 0.1 eV, has 9 peaks, of which the lowest in energy and the most prominent are 0.46 at 2.8 eV, 6.1 at 3.8 eV, 5.5 at 6.9 eV and 3.1 at 8.9 eV.", "The mean index rises by 0.1105 from 656 to 486 nm, for an Abbe number of 8.8, which doesn't count, since the crystal absorbs at or near those wavelengths.", "The mean indices, the absorption, its onsets and the efficiency are from n and k averaged over the three principal polarisations, whose permittivities are the eigenvalues of the complex tensor. The electronic permittivity is the mean of those eigenvalues in the static limit, and so needn't be the mean index squared.", "Sunlight (AM1.5G) offers 4.8 mA/cm² above the band gap of 2.62 eV, of which a film 500 nm thick on a mirror, with no reflection at its front, absorbs 3.1. With only the radiative loss of a perfect absorber with that gap, a film's efficiency would be 6.5%.", "A weaker band lies below the main absorption, and the onset at 1 per μm may be either's.", "The remaining notes are on the crystal's structure and ground state.", "The crystal's relaxation began in space group I4 with 10 atoms in the primitive cell, and didn't keep that symmetry.", "The crystal lies 20 meV per atom above another structure of this formula, one built by analogy with a form of Rb₄WO₅, in space group P-1.", "Without a U, the gap in r²SCAN of a compound with moments on an open d shell can be several times too narrow.", "The ground state leaves out spin–orbit coupling, which is strong on Ru, and can change or remove the moments, and with them the order and any gap."]}, "run_times": {"this_property": ["HSE06 single point with band energies (20 atoms, 18 k-points, bands at 8 k-points, spin-polarised): 1.9 min on 16 vCPUs (Intel Xeon).", "PBEsol+U single point (20 atoms, 8 k-points, spin-polarised): 12 s on 4 vCPUs (Intel Xeon).", "PBEsol+U single point (20 atoms, 8 k-points, spin-polarised): 8 s on 16 vCPUs (Intel Xeon).", "PBEsol+U search for the lowest filling of the orbitals (20 atoms, 8 k-points, spin-polarised, light settings): 47 s on 4 vCPUs (Intel Xeon).", "HSE06 single point with band energies (20 atoms, 18 k-points, bands at 8 k-points, spin-polarised): 9.4 min on 16 vCPUs (Intel Xeon).", "r²SCAN single point with independent-particle optics (20 atoms, 128 k-points, 88 empty bands, k·p interpolation between the k-points, spin-polarised): 86 min on 16 vCPUs (Intel Xeon).", "r²SCAN single point with independent-particle optics (20 atoms, 128 k-points, 1 k-point for the optics, 39 empty bands, spin-polarised): 9.6 min on 4 vCPUs (Intel Xeon).", "Together these used 27 vCPU-hours."]}}